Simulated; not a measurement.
{"formula": "YBi3V4O16", "space_group": "C222", "property": "refractive index and optical absorption", "method": {"name": "r²SCAN by independent particles, moved to HSE06's gap, without excitons, local fields, phonons or spin–orbit coupling", "program": "dft", "known_error": "In our tests on 54 crystals with direct gaps over 1.2 eV, it missed the refractive index measured below the gap by 3% on average, while Abbe numbers were about a quarter too high, and absorption near the edge was often only half the measured."}, "notes": ["If p, d or f levels of Bi form a band edge, spin–orbit coupling mixes them, which can shrink the spread between polarisations.", "The onsets share the error of HSE06's gap. In our tests on 25 oxides of early transition metals to which it gave 2 to 4 eV, HSE06 missed the measured gap, mostly an edge of absorption, by 0.4 eV on average, and was usually too wide.", "Coordinates of k are in the reciprocal axes of the conventional cell.", "The remaining notes are on the crystal's structure and ground state.", "With spin–orbit coupling a gap in r²SCAN is usually too narrow, so it needn't be nearer the real one than the gap without."], "caution": "Some of these results are doubtful; see the notes after them.", "structure": {"cell": {"a": 6.401, "b": 10.256, "c": 10.285}, "sites": [["Y", "2a", 0, 0, 0], ["Bi", "2c", 0.5, 0, 0.5], ["Bi", "4k", 0.25, 0.25, 0.2472], ["V", "2b", 0, 0.5, 0], ["V", "2d", 0, 0, 0.5], ["V", "4k", 0.25, 0.25, 0.7556], ["O", "8l", 0.0811, 0.1574, 0.8463], ["O", "8l", 0.0814, 0.3408, 0.6635], ["O", "8l", 0.17, 0.0911, 0.4093], ["O", "8l", 0.174, 0.4106, 0.0893]], "relaxed_in": "r²SCAN", "starting_structure": "a guess, made by putting other elements into another crystal's structure, and relaxing or resizing it with learned potentials"}, "values": {"refractive_index_at_long_wavelengths": 2.23, "electronic_permittivity": 4.96, "refractive_index_at_589_nm": 2.31, "refractive_index_at_589_nm_by_polarisation": {"along a": 2.48, "along b": 2.22, "along c": 2.23}, "birefringence_at_long_wavelengths": 0.224, "birefringence_at_589_nm": 0.259, "abbe_number": 19, "onset_of_direct_absorption_at_1_per_μm_eV": 3.96, "onset_above_band_gap_eV": 0.01, "onset_of_direct_absorption_at_10_per_μm_eV": 3.99, "direct_absorption_at_589_nm_per_μm": 0, "efficiency_of_an_ideal_solar_cell_0.5_μm_thick_by_direct_absorption_percent": 0.0}, "ground_state": {"method": "r²SCAN", "program": "dft", "energy_above_hull_meV_per_atom": 3, "magnetic_order": "none"}, "notes_on_the_results": {"notes": ["Every transition is moved up by 0.91 eV, which makes the least direct gap 3.96 eV, as in HSE06. That is also its band gap, to within 0.02 eV.", "The transition across r²SCAN's least direct gap, at a point near k = (0.61, 0.04, 0.5), is allowed: its Kane energy 2|p|²/m is 1.35 eV, as a mean over polarisations (4.1 along a, 0.01 along b and 0.00 along c).", "Some polarisation reaches 1 per μm at 3.96 eV, and at 4.10 eV all of them do, a spread of 0.14 eV. By axis, it is first reached at 3.96 eV along a, 3.99 eV along b and 4.10 eV along c.", "Up to 11 eV, the mean ε₂, smoothed, has peaks of 1.8 at 4.1 eV, 6.4 at 5.4 eV and 8.5 at 7.0 eV.", "Spin–orbit coupling, which is left out, narrows the band gap by 0.26 eV, and may move the onsets by as much.", "The remaining notes are on the crystal's structure and ground state.", "Without spin–orbit coupling, a wide gap in r²SCAN of an oxide of Bi is typically within about 10% of the measured edge of absorption."]}, "run_times": {"this_property": ["HSE06 single point with band energies (24 atoms, 18 k-points, bands at 6 k-points): 51 s on 16 vCPUs (AMD EPYC).", "r²SCAN single point with independent-particle optics, 2 runs (24 atoms, 48 k-points): 50 s (1 k-point for the optics, 63 empty bands) and 7.8 min (98 empty bands) on 4 vCPUs (AMD EPYC).", "Together these used 48 vCPU-minutes."]}}